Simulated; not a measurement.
{"formula": "AgRh2Te4", "space_group": "Fd-3m", "property": "band gap", "method": {"name": "HSE06, without phonons or spin–orbit coupling, but for the values that name the coupling", "program": "dft", "known_error": "In our tests HSE06 closed several narrow gaps, of up to 0.3 eV, and an optical one of 0.75 eV. A zero can also be false where the real crystal has a lower symmetry."}, "notes": ["The calculation keeps the crystal's symmetry, so it could miss a gap that needs orbitals or charges to order, or atoms to pair."], "values": {"band_gap_eV": 0.0, "band_gap_with_spin_orbit_eV": 0.0}, "structure": {"origin_choice": 2, "cell": {"a": 11.225}, "sites": [["Ag", "8a", 0.125, 0.125, 0.125], ["Rh", "16d", 0.5, 0.5, 0.5], ["Te", "32e", 0.2648, 0.2648, 0.2648]], "relaxed_in": "r²SCAN+rVV10", "starting_structure": "a calculated one from the Alexandria database"}, "ground_state": {"method": "r²SCAN+rVV10", "program": "dft", "energy_above_hull_meV_per_atom": 35, "band_gap_eV": 0.0, "band_gap_with_spin_orbit_eV": 0.0, "magnetic_order": "none"}, "notes_on_the_results": {"notes": ["When HSE06 is made self-consistent with spin–orbit coupling, there is still no gap."]}, "run_times": {"this_property": ["HSE06 single point with band energies (14 atoms, 4×4×4 k-mesh, bands at 3 k-points): 49 s on 16 vCPUs (AMD EPYC).", "HSE06 single point (14 atoms, 4×4×4 k-mesh): 32 s on 16 vCPUs (AMD EPYC).", "r²SCAN+SOC single point with band energies (14 atoms, 5×5×5 k-mesh, with a search for the band edges over many further k-points): 16 s on 16 vCPUs (AMD EPYC).", "HSE06+SOC single point (14 atoms, 4×4×4 k-mesh): 3.6 min on 32 vCPUs (AMD EPYC).", "r²SCAN single point, 2 runs (14 atoms): 7 s (3×3×3 k-mesh) and 20 s (7×7×7 k-mesh) on 4 vCPUs (AMD EPYC).", "r²SCAN single point with band energies (14 atoms, 5×5×5 k-mesh, bands at 47 k-points): 10 s on 16 vCPUs (AMD EPYC).", "Together these used 2.4 vCPU-hours."]}}